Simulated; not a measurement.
{"formula": "Ca3NiZn3", "space_group": "C2/m", "property": "Bader charges", "method": {"name": "r²SCAN, with Bader's analysis of the density", "program": "our DFT code", "known_error": "In our tests on over 100 crystals, our DFT code's and VASP's mean charges of an element differed by 0.01 e in the median, and by about 0.3 e at most, in perchlorates, where our DFT code's match a calculation with all the electrons."}, "notes": ["Sites are numbered by element in the order of the structure's list, and are given only where an element's atoms differ by 0.05 e or more.", "A Bader charge is not an oxidation state: in a salt it's usually smaller, and in an alloy it also counts how the atoms share the space.", "Our own script averages the atoms' charges, and gives any maximum of the density on a bond between two like atoms of a non-metal or metalloid to those atoms.", "Electrons between the atoms, as in an electride, count as an atom's unless the density has a maximum there."], "structure": {"cell": {"a": 10.875, "b": 4.126, "c": 14.952, "beta": 107.12}, "sites": [["Ca", "4i", 0.0191, 0, 0.3882], ["Ca", "4i", 0.111, 0, 0.9202], ["Ca", "4i", 0.2502, 0, 0.2416], ["Ni", "4i", 0.2752, 0, 0.6157], ["Zn", "4i", 0.3164, 0, 0.462], ["Zn", "4i", 0.4043, 0, 0.9214], ["Zn", "4i", 0.4503, 0, 0.7616]], "relaxed_in": "r²SCAN", "starting_structure": "a calculated one from the Alexandria database"}, "values": {"mean_charges_e": {"Ca": 1.31, "Ni": -1.02, "Zn": -0.97}, "charges_of_unlike_sites_e": {"Zn1": -0.48, "Zn2": -1.28, "Zn3": -1.16}, "mean_basin_volumes_Å3": {"Ca": 16.1, "Ni": 22.8, "Zn": 29.8}}, "ground_state": {"method": "r²SCAN", "program": "our DFT code", "energy_above_hull_meV_per_atom": 11, "magnetic_order": "none"}, "run_times": {"this_property": ["Our DFT code, r²SCAN single point with Bader charges (14 atoms, 288 k-points): 27 s on 16 vCPUs (AMD EPYC)."]}}